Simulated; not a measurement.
{"formula": "HfTiC", "space_group": "P3m1", "property": "optical response and colour of a metal", "method": {"name": "r²SCAN", "program": "dft", "known_error": "In our tests on 21 metals, its reflectance near 633 nm missed the measured one by 4 percentage points in the median, but by 19 to 28 in copper, TiN and AuAl₂, and in an earlier test by 38 in VN."}, "notes": ["The spectrum is that of independent particles, without local fields or spin–orbit coupling. The free electrons' damping isn't calculated, but taken as 0.1 eV. The transitions between bands are smeared by 0.1 eV, and their lifetimes, which would smooth peaks and dips, are left out.", "A reflectance is a flat surface's at normal incidence, and the colour is that of its mirror reflection in daylight. They and ε are means over polarisations. The film is free-standing and has that mean ε, and the sunlight is AM1.5G. The sphere is far smaller than the wavelength, and a value for a range is a mean over photon energy. The dip is the lowest clear local minimum from 390 to 750 nm, and its place is only rough.", "The lowest plasmon is taken as the first energy at which ε₁ rises through zero with an ε₂ under 2, or under 5 if that zero is sharp. The strongest peak of energy loss can lie far higher. Over 8 eV ε₁ often grazes zero, so the plasmon can be many eV wide, and another zero could have counted. Its energy hasn't been tested against measurement."], "structure": {"cell": {"a": 3.181, "c": 5.106}, "sites": [["Hf", "1a", 0, 0, 0], ["Ti", "1b", "1/3", "2/3", 0.4722], ["C", "1c", "2/3", "1/3", 0.2571]], "relaxed_in": "r²SCAN", "starting_structure": "a calculated one from the Alexandria database"}, "values": {"unscreened_plasma_energy_of_free_electrons_eV": 3.61, "least_unscreened_plasma_energy_over_polarisations_eV": 2.62, "polarisation_of_plasmon_and_onset": "across c", "lowest_plasmon_eV": 16.9, "interband_onset_eV": null, "reflectance_percent": {"450 nm": 39, "550 nm": 32, "633 nm": 44, "650 nm": 46}, "permittivity_at_633_nm": {"ε1": -0.14, "ε2": 11}, "dip_in_reflectance": {"wavelength_nm": 560, "reflectance_percent": 32}, "interband_ε2": {"0.5 eV": 31, "0.75 eV": 34, "1 eV": 33, "1.25 eV": 11, "1.5 eV": 16, "2 eV": 9.9, "3 eV": 14, "5 eV": 11}, "plasmonic_quality_−ε1/ε2_at_633_nm": 0.01, "colour_CIELAB": {"L*": 65, "a*": 10, "b*": -5, "C*": 11}, "sunlight_absorbed_by_an_opaque_piece_percent": 52, "daylight_through_a_10_nm_film_percent": 44, "width_of_hyperbolic_range_eV": 0.0, "absorption_of_a_small_sphere_in_water_um2_per_um3": {"400 to 700 nm": 14, "700 to 1350 nm": 7.8}, "mean_interband_ε2_from_800_to_2500_nm": 25}, "ground_state": {"method": "r²SCAN", "program": "dft", "energy_above_hull_meV_per_atom": 89, "magnetic_order": "none"}, "notes_on_the_results": {"notes": ["The free electrons' plasma energy is 3.61 eV (4.0 across c and 2.6 along c). The plasmon is given for light polarised across c, where the crystal conducts best. That polarisation's ε₁ first rises through zero at 1.34 eV, but with an ε₂ of 12 that is too damped to count as a plasmon. The lowest zero that is sharp, or has little loss, is the plasmon at 16.90 eV. By axis, the lowest plasmons are: none under 8 eV (a zero at 1.34 eV is too damped) across c and 7.80 eV (a zero at 0.34 eV is too damped) along c.", "Up to 8 eV, the mean ε₂ of the transitions between bands has local peaks of 17 at 1.6 eV, 14 at 3.0 eV and 12 at 5.1 eV. For light polarised across c, the ε₂ of the transitions between bands is already over 1 at 0.3 eV, the lowest energy that is looked at, so no onset is given. A clear window, in which it stays under 1 just above the plasmon, is looked for only where the plasmon lies under 5 eV.", "Between 0.5 and 5 eV, a small sphere of it in water absorbs with its most prominent peak at 4.64 eV, where its cross-section for each volume is 45 μm² per μm³ and ε is 0.43 + 7.6i for the polarisation that absorbs most. The sphere's plasmon needs ε₁ near −3.5 and a small ε₂.", "From 3.88 eV to 4.38 eV, ε₁ is negative for one polarisation and positive for another, and that is the widest of several such stretches. But to count as hyperbolic it has to be larger in size than ε₂ in both, and no such range is 0.05 eV wide. Within that stretch it comes nearest at 4.00 eV, where ε is −1.0 + 11i across c and 3.1 + 8.9i along c."]}, "run_times": {"this_property": ["r²SCAN single point with independent-particle optics (3 atoms, 1,728 k-points, 47 bands, k·p interpolation between the k-points): 41 s on 4 vCPUs (AMD EPYC)."]}}